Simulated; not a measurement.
{"step": "SiH3CH3* → SiH2CH3* + H*", "covered_by": "CH3*, 10 in the cell, or 7.4 a nm²", "face": "Mo₃Si(110)", "about": "Part of a network of reactions for the thermal atomic layer deposition of Mo3Si on itself. The slab was cut from the crystal at rev-vdW-DF2's lattice (a = 4.891 Å), and is 6.7 Å thick, with its lowest 44% of atoms held and Si outermost. In rev-vdW-DF2 it had the lowest surface energy of 15 endings of 5 low-index faces that aren't polar, each in its smallest cell, at chemical potentials midway between those of the film's equilibria with its two neighbouring solids. In rev-vdW-DF2's tests of this slab with Cl, CO and an adatom, a finer k-mesh than the energies' moved an energy of adsorption by up to 0.008 eV (0.5%), a wider cell (where the site was the same) by 0.005 eV (0.3%), and more held layers by 0.05 eV (3.1%), where the percentages are of those energies' mean size.", "method": "Plane-wave PAW DFT in our DFT code. rev-vdW-DF2 made the structures and vibrations, from starts that learned potentials proposed, and r²SCAN+rVV10, optB88-vdW and RPBE are single points on those structures. optB88-vdW is close kin to rev-vdW-DF2, so their agreement shows little. RPBE has no dispersion, so it binds large fragments too weakly, to the slab and to each other. A star marks what is adsorbed. Energies are electronic, with no zero-point energy unless they say so. PET-MAD ran with D3 dispersion. The slab is Mo48Si24, with its lowest 32 atoms held, in a cell of 1.35 nm² by 22.5 Å, with a dipole correction. Its k-mesh is 2×2 shifted for structures and 3×3 shifted for energies, which are extrapolated from a Gaussian smearing of 0.2 eV. Each energy had a search for lower electronic states. rev-vdW-DF2's also tested for a magnet, and the other methods have spin only where it found one. In a bond or a structure the slab's atoms are marked (s) and the layer's (l), and z is from the slab's highest atom under the layer alone. Atoms count as bonded within 1.22 times the sum of their covalent radii plus 0.1 Å, and hollows of different stacking aren't told apart. Wavenumbers are with the slab held still, so by the reduced mass the stretch of a bond to one of its atoms is too low, by up to about half where that atom is much the lighter. The layer is held still too, so the stretch of a heavy atom's bond to one of its light atoms can be several times too low. The layer's copies are spectators, and whatever the equation names is added to them. Every structure has that same count, which stay whole on the slab but are arranged anew, and its energy is taken against the layer alone, as its own search arranged it, which needn't be the lowest way. What is added can squeeze the spectators into the rest of a small cell, which can cost more than on a wide face at this coverage. Only a metal atom that is added, bare or in a complex, may bond to spectators, and not if one of its ligands is their like. Any other bond to one counts as another species, and so as another step. Whether such a layer would form, or last at a process's temperature, isn't tested here. Each reactant and product is at its lowest found, in a cell of its own with the whole layer. But SiH3CH3* was sought by landing the free molecule, so a lower form may lie behind a barrier. A path may pass through such a form, and the values still count from the given one.", "the_layer_alone_in_rev-vdW-DF2": {"copies_by_their_bonds": {"C to 1 Si": 8, "C to 1 Mo": 2}}, "search": "The learned potential PET-MAD began 18 scans and 40 guesses with the bonds half made, tried tops in 64 further arrangements of the spectators, and refined the lowest. DFT tried 3 of its lowest paths, and a lower one may exist. Moves between sites, of the spectators too, are taken to be faster than the step.", "known_errors": ["Against 15 barriers of small molecules on Ru, Rh, Ir and NiAl, derived from measurements (three are those of functionals that match molecular beams, one of them RPBE), the mean absolute error was 0.41 eV (46% of the mean size) in rev-vdW-DF2, 0.50 (55%) in r²SCAN+rVV10, 0.35 (39%) in optB88-vdW and 0.16 (18%) in RPBE. On average rev-vdW-DF2 put the 7 from the gas 0.56 eV (77%) too low, the 5 splittings on the surface 0.29 eV (31%) too low and the 3 recombinations 0.28 eV (22%) too high. In rev-vdW-DF2, 29 differences between them of over 0.2 eV (0.87 on average) were 58% off, and 86% had the right sign. So rev-vdW-DF2 missed our pass mark (0.2 eV and 25%, with differences under 50% off and 85% right in sign). RPBE met it. Trends between faces are barely tested. No measured case had a halogen, a precursor or a large ligand, or was on Mo or a silicide.", "That check is of clean faces. Among spectators only two values were checked, water's binding among O on Ru and CO's barrier to burning among O on Rh (with 0.44 of a layer, against the measured 0.5), and the mean absolute error was 0.18 eV (20% of the mean size) in rev-vdW-DF2, 0.33 (37%) in r²SCAN+rVV10, 0.18 (21%) in optB88-vdW and 0.27 (30%) in RPBE. These are too few for a pass.", "A lower arrangement may exist. A fragment that is no step's reactant has seldom had such a start.", "Of 161 random states and tops on covered faces, a search twice as long from another seed found one lower by over 0.1 eV for 29 (18%), by 1.12 eV at most, and only a higher one for 25. It found one for 1 of the 2 that had none.", "In 14 random cases with no spin in the narrower cells, VASP's r²SCAN+rVV10 gave the saddles' heights over their two ends within 0.008 eV of this program's on average (1.0% of their mean size), and 0.04 eV at worst."], "outcome": "The top is a saddle that was converged on DFT's forces, with a negative curvature along its mode. DFT relaxations from its two sides gave the structures before and after it. Those could stop at 0.05 eV/Å, so either may be a shelf and no true minimum.", "top_above_the_reactants_eV": {"covered": {"rev-vdW-DF2": 0.25, "r²SCAN+rVV10": 0.29, "optB88-vdW": 0.25, "RPBE": 0.26, "range": "0.04 eV, 15% of their mean size (0.04 eV without RPBE)"}, "clean": {"rev-vdW-DF2": 0.31, "r²SCAN+rVV10": 0.26, "optB88-vdW": 0.38, "RPBE": 0.31}}, "top_above_the_free_molecule_eV": {"covered": {"rev-vdW-DF2": -0.06, "r²SCAN+rVV10": -0.17, "optB88-vdW": 0.11, "RPBE": 1.32, "range": "1.49 eV, 359% of their mean size (0.28 eV without RPBE)", "signs": "differ"}, "clean": {"rev-vdW-DF2": -1.12, "r²SCAN+rVV10": -1.28, "optB88-vdW": -0.92, "RPBE": -0.44}}, "top_above_the_products_eV": {"covered": {"rev-vdW-DF2": 0.65, "r²SCAN+rVV10": 0.69, "optB88-vdW": 0.62, "RPBE": 0.79, "range": "0.17 eV, 25% of their mean size (0.07 eV without RPBE)"}, "clean": {"rev-vdW-DF2": 0.29, "r²SCAN+rVV10": 0.31, "optB88-vdW": 0.24, "RPBE": 0.22}}, "reaction_energy_eV": {"covered": {"rev-vdW-DF2": -0.4, "r²SCAN+rVV10": -0.4, "optB88-vdW": -0.37, "RPBE": -0.53, "range": "0.16 eV, 38% of their mean size (0.03 eV without RPBE)", "signs": "agree"}, "clean": {"rev-vdW-DF2": 0.02, "r²SCAN+rVV10": -0.05, "optB88-vdW": 0.14, "RPBE": 0.09}}, "rise_of_the_top_from_the_clean_face_eV": {"rev-vdW-DF2": 1.06, "r²SCAN+rVV10": 1.11, "optB88-vdW": 1.03, "RPBE": 1.75, "range": "0.72 eV, 58% of their mean size (0.08 eV without RPBE)", "signs": "agree"}, "rates": {"about": "By transition-state theory, at kT/h over the highest in free energy of the top and the two sides, with no tunnelling, diffusion or count of equivalent paths. Where two fragments meet, a constant is per site, and is to be multiplied by both coverages. The adsorbate's atoms vibrate harmonically on a rigid slab, with imaginary modes and those under 50 cm⁻¹ raised to that, which understates the entropy of what is loosely bound. They leave out the layer's own vibrations and the entropy of its arrangements.", "°C": [200, 300, 400], "forward": {"rev-vdW-DF2_zero_point_change_to_the_top_eV": -0.04, "rev-vdW-DF2_prefactor_over_the_top_at_300_°C_per_s": "1.1e+13", "log10_rate_constant_per_s": {"rev-vdW-DF2": [10.8, 11.2, 11.5], "r²SCAN+rVV10": [10.3, 10.8, 11.2], "optB88-vdW": [10.8, 11.2, 11.5], "RPBE": [10.7, 11.2, 11.5], "range": [0.5, 0.4, 0.3], "range_without_RPBE": [0.5, 0.4, 0.3]}}, "backward": {"rev-vdW-DF2_zero_point_change_to_the_top_eV": -0.01, "rev-vdW-DF2_prefactor_over_the_top_at_300_°C_per_s": "1.2e+13", "log10_rate_constant_per_s": {"rev-vdW-DF2": [6.2, 7.4, 8.3], "r²SCAN+rVV10": [5.8, 7.1, 8.0], "optB88-vdW": [6.6, 7.8, 8.6], "RPBE": [4.8, 6.3, 7.3], "range": [1.8, 1.5, 1.3], "range_without_RPBE": [0.8, 0.7, 0.6]}}, "from_the_gas": {"about": "Of an ideal gas that is trapped at every collision, and then either leaves or takes this step, on 15 sites a nm². It assumes a free way to where the path begins, which may be a ready hole in the layer, so the real chance may be orders of magnitude lower.", "collisions_per_site_and_s_at_10_Pa": [12000.0, 11000.0, 10000.0], "log10_chance_per_collision_if_the_way_in_is_free": {"rev-vdW-DF2": [-3.7, -3.8, -3.8], "r²SCAN+rVV10": [-2.5, -2.8, -3.0], "optB88-vdW": [-5.5, -5.3, -5.1], "RPBE": [-18.4, -15.9, -14.1], "range": [15.9, 13.1, 11.1], "range_without_RPBE": [3.0, 2.5, 2.1]}}}, "in_rev-vdW-DF2": {"apart": {"SiH3CH3*": "Si to 2 Mo and 2 Si; H to 1 Mo (×2); H to 1 Si", "SiH2CH3*": "Si to 2 Mo and 2 Si; H to 1 Mo (×2)", "H*": "H to 3 Mo"}, "along_the_path": {"before": {"eV_against_the_top_on_the_structures_mesh": -0.26, "parting_Si5–H7_Å": 1.77, "bonded": "Si to 2 Mo and 2 Si; H to 1 Mo (×2); H to 1 Si"}, "top": {"eV_against_the_top_on_the_structures_mesh": 0.0, "parting_Si5–H7_Å": 2.89, "bonded": "Si to 2 Mo and 2 Si; H to 1 Mo; H to 1 Mo and 1 Si; H to 1 Si"}, "after": {"eV_against_the_top_on_the_structures_mesh": -0.05, "parting_Si5–H7_Å": 3.18, "bonded": "Si to 2 Mo and 2 Si; H to 1 Mo; H to 2 Mo and 1 Si; H to 1 Si"}}, "at_the_top": {"bonds_to_the_slab_Å": {"Si5–Mo(s)": [2.42, 2.75], "Si5–Si(s)": [2.42, 2.86], "H6–Mo(s)": [1.9], "H7–Si(s)": [1.76], "H7–Mo(s)": [1.82], "H8–Si(s)": [1.65]}, "own_bonds_Å": {"C1–H2": 1.1, "C1–H3": 1.1, "C1–H4": 1.1, "C1–Si5": 1.89, "Si5–H6": 1.65, "Si5–H8": 1.76}, "bader_charge_e": -0.97, "bader_charges_e": {"C1": -0.69, "H2": 0.03, "H3": 0.03, "H4": 0.03, "Si5": 1.38, "H6": -0.57, "H7": -0.48, "H8": -0.69}, "work_function_eV": {"the_layer_alone": 4.2, "with_it": 4.16}, "wavenumbers_cm-1": "414i 111 132 174 190 249 290 672 678 715 750 764 973 1006 1220 1306 1396 1400 1422 1484 1486 2945 3021 3038", "to_the_nearest_spectators_Å": ["H8–H(l) 1.96", "H8–H(l) 2.55", "H7–C(l) 2.57"], "structure_Å": "C1 0.00 0.00 3.19; H2 1.06 -0.03 3.48; H3 -0.47 -0.95 3.48; H4 -0.51 0.82 3.72; Si5 -0.18 0.16 1.31; H6 -0.65 1.72 1.12; H7 0.45 -2.45 0.24; H8 -1.89 -0.22 1.44; Mo(s) 0.47 -0.92 -0.75; Mo(s) -0.38 1.98 -0.74; Si(s) -2.02 -0.27 -0.20; Si(s) 2.10 1.30 0.02; Si(s) 2.11 -2.96 -0.05; H(l) -2.62 1.50 2.01; H(l) -2.52 -2.67 1.77; C(l) 2.26 -3.41 1.80"}}, "notes": ["In RPBE the reactant lies above the free molecule at this structure, so barriers and rates from that state mean little there."], "doubts": ["The barrier to getting through the layer from the gas has no estimate here, and may be what limits this step."], "run_times": ["a search for a fragment's layers with the learned potential PET-MAD (168 atoms): 8,028 s on 16 vCPUs (AMD EPYC).", "anneals by molecular dynamics, and relaxations with a learned potential, and not DFT (112 atoms): 88 s on one shared H100.", "relaxations with a learned potential, and not DFT (112 atoms): 1 s on one shared H100.", "rev-vdW-DF2 relaxation of a slab in our DFT code, 5 runs (112 atoms): 105 to 391 s each on 16 vCPUs (AMD EPYC, Intel Xeon).", "rev-vdW-DF2 single point on a slab in our DFT code, with a search for lower electronic states, 3 runs (112 to 120 atoms): 39 to 765 s each on 16 vCPUs (AMD EPYC, Intel Xeon).", "a search for a fragment's poses with the learned potential PET-MAD (80 atoms): 609 s on 16 vCPUs (AMD EPYC).", "a search for a step's saddles with the learned potential PET-MAD, 2 runs (80 to 120 atoms): 1,213 to 1,873 s each on 16 vCPUs (AMD EPYC, Intel Xeon).", "a search for a fragment's poses among spectators with the learned potential PET-MAD (120 atoms): 1,079 s on 16 vCPUs (AMD EPYC).", "rev-vdW-DF2 search for a saddle and its ends in our DFT code, with the learned potential PET-MAD choosing the steps (120 atoms): 2,094 s on 16 vCPUs (Intel Xeon).", "r²SCAN+rVV10 single point on a slab in our DFT code, with a search for lower electronic states, 2 runs (112 to 120 atoms): 177 to 268 s each on 16 vCPUs (AMD EPYC, Intel Xeon).", "optB88-vdW single point on a slab in our DFT code, with a search for lower electronic states, 2 runs (112 to 120 atoms): 81 to 150 s each on 16 vCPUs (AMD EPYC, Intel Xeon).", "RPBE single point on a slab in our DFT code, with a search for lower electronic states, 2 runs (112 to 120 atoms): 61 to 65 s each on 16 vCPUs (AMD EPYC, Intel Xeon).", "rev-vdW-DF2 force constants of an adsorbate by finite differences in our DFT code, 2 runs (120 atoms): 370 to 830 s each on 16 vCPUs (AMD EPYC, Intel Xeon)."]}